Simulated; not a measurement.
{"series": "1.88 guests per nm² at the asymmetric 35.4° boundary (1 -4 1)/(-11 -4 5) (Σ27) of Al3Sc (L12)", "what_changes": "the guest", "about": "These values are gathered from the members' own records, and the series may have further members that aren't given here. A pair of members is compared in the methods that have both. The methods disagree on it if two put it in opposite orders, each by more than any stated margin, and it's otherwise too close to tell if one is within that margin. Signs are counted likewise. A percentage is null where the mean size is within the margin. Agreement between methods doesn't show that they're right.", "quantities": [{"quantity": "the added specific resistance at 300 K, in fΩ m²", "methods_and_checks": ["Plane-wave DFT, of one flat boundary in a small repeat, which r²SCAN relaxed from learned potentials' proposals. Clean, it has about 1.8 fΩ m² in r²SCAN. A resistance is from the Landauer transmission, and leaves out the perfect crystals' ballistic one. We found no usable measurement of what a known amount of an impurity adds to a boundary's resistance. On elemental metals' clean boundaries this method missed its lab check, as in earlier studies, since real polycrystals resisted up to several times as much. These energies haven't been compared with measurements."], "agreement": {"margin": 0.03, "all methods": {"on_each_pair's_order": {"agree": 32, "disagree": 0, "too_close_to_tell": 4}}, "PBEsol against r²SCAN": {"on_each_pair's_order": {"agree": 32, "disagree": 0, "too_close_to_tell": 4}, "mean_difference": -0.0113, "mean_absolute_difference_as_percent_of_the_mean_size": 8.5}, "LAK against r²SCAN": {"on_each_pair's_order": {"agree": 33, "disagree": 0, "too_close_to_tell": 3}, "mean_difference": 0.00756, "mean_absolute_difference_as_percent_of_the_mean_size": 6.0}}}, {"quantity": "the segregation energy from the bulk, in eV for each guest, which favours the boundary if negative"}]}